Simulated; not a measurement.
{"reaction": "Fe(CO)4(thf) → Fe(CO)4 + THF", "what": "Loss of thf from tetracarbonyl(tetrahydrofuran)iron as a neutral molecule, in the gas", "ligands": {"CO": "carbonyl", "thf": "tetrahydrofuran"}, "about": "Each species is calculated as one uncharged molecule in vacuum, in its lowest form found, whatever its form in a real solid, liquid or vapour. Molecules are chosen to fill series, and some have never been made.", "series": ["Loss of L from Fe(CO)4L as a neutral molecule, in the gas"], "method": {"program": "The DFT code, in Gaussian basis sets, with all electrons and scalar relativity (X2C).", "structures": "Shapes, conformers and spins were searched with the learned potential OrbMol-v2. The lowest few of each spin were then relaxed in PBE0-D3(BJ), which also gave the harmonic vibrations. That used x2c-TZVPPall on C and H, and the energies' basis on other atoms.", "energies": "Single points on those structures, each with a search for lower electronic states, in x2c-TZVPPall (quadruple zeta from K on) with added diffuse functions, and with no counterpoise correction. Open shells are unrestricted, and so is a singlet where that lowers it. Each species has the spin that is lowest in ωB97M-V, which is the main method. ωB97M(2) is a double hybrid. Its second-order term can fail badly for a partly filled d shell, above all in the first row.", "CCSD(T)": "On restricted Hartree–Fock orbitals, in x2c-TZVPPall, plus MP2's change on going to x2c-QZVPPall with added diffuse functions. Hf to Hg instead have cc-pwCVTZ-PP and cc-pwCVQZ-PP, with core potentials. The valence is correlated, with any shells just under it, and the rest is frozen. It isn't extrapolated to a complete basis.", "thermal_terms": "An ideal gas at 1 bar, of rigid rotors with PBE0-D3(BJ)'s unscaled harmonic vibrations. The entropy of modes under about 100 cm⁻¹ is damped by Grimme's formula. Only one conformer counts, so entropies and free energies of floppy molecules are rough. All the methods share these terms, and the spin–orbit shift.", "charges_and_bond_orders": "Intrinsic charges and spin populations come from the DFT code's own form of intrinsic atomic orbitals, and bond orders are Wiberg–Mayer indices in similar orbitals.", "spin_orbit_coupling": "Only degenerate radicals' first-order lowering is counted, from their PBE0 orbitals, or for a free atom from the DFT code's built-in PBE atom."}, "check_against_measurements": "On 25 measured binding enthalpies of neutral ligands (mostly CO on transition metals, and amines and ethers on group 13), ωB97M-V is off by a mean of 13 kJ/mol (12%), and misses the marks that were set beforehand. Its changes between like molecules are 52% off, and 23 of the 27 clear ones have the right sign. The other methods' mean errors are PBE0-D3(BJ) 14% (a miss), r²SCAN-D4 17% (a miss), ωB97M(2) 27% (a miss), CCSD(T) 9.9% on 18. CCSD(T)'s leaves out 2 cases with a free Cu atom or opposed spins, withheld by a rule made after this check showed that such values can be far off.", "check_of_the_search": "Of 139 random reactions that were searched again, with 2.5 times the effort and other random starts, 0 of 263 species and 2 of 32 saddles came out over 4 kJ/mol lower. The largest fall in a barrier was 41 kJ/mol (13%). The reaction enthalpies moved by a mean of 0.1 kJ/mol (0.04%). That leaves out 1 whose repeat hadn't ended.", "doubts": ["Some of these results are doubtful; see the notes after them."], "products_less_reactants": {"enthalpy_at_298_K_kJ_per_mol": {"ωB97M-V": 65.5, "PBE0-D3(BJ)": 58.5, "r²SCAN-D4": 79.9, "ωB97M(2)": 143.4, "CCSD(T)": 106.6}, "agreement": "The 5 values agree on its sign. They span 85 kJ/mol, or 130% of ωB97M-V's.", "its_parts_kJ_per_mol": {"ωB97M-V electronic energy": 75.4, "spin–orbit shift": 0.0, "PBE0-D3(BJ) zero-point energy": -10.7, "heating to 298 K": 0.9}, "PBE0-D3(BJ)_entropy_at_298_K_J_per_mol_K": 188, "ωB97M-V_Gibbs_energy_at_1_bar_kJ_per_mol": {"298 K": 9, "500 K": -30, "700 K": -70}, "D3(BJ)_dispersion's_part_of_PBE0's_value_kJ_per_mol": 21.4}, "the_broken_bond_in_PBE0-D3(BJ)": {"ligand": "thf", "distances_Å": {"Fe–O": 2.063}, "bond_order": 0.22, "relaxed_force_constant_N_per_m": 115, "ligand's_intrinsic_charge_e": 0.16, "ligand's_Bader_charge_e": 0.09, "electronic_energy_to_part_the_unrelaxed_fragments_kJ_per_mol": 143, "their_relaxation_afterwards_kJ_per_mol": {"the rest": -72, "the ligand": -2}}, "ceilings_on_the_rate": {"method": "A rough ceiling, as no path was searched: the equilibrium constant, times the rate at which the two products would rejoin if every collision of hard spheres 5 Å across did so, and at most kT/h. A barrier to rejoining, a change of spin or the need to line up makes the real rate lower, perhaps by powers of ten. It's the forward rate alone, in the high-pressure limit, so a small molecule at a reactor's pressure can be far slower, and a surface far faster. The rates aren't checked against measurements, and an error of 10 kJ/mol changes one 8-fold at 300 °C. The methods share their entropies, whose error can be tenfold too, and isn't in the spread.", "200 °C": {"log10_of_the_rate_per_s": {"ωB97M-V": 12.5, "PBE0-D3(BJ)": 13.0, "r²SCAN-D4": 10.9, "ωB97M(2)": 3.9, "CCSD(T)": 8.0}, "spread_across_methods_in_powers_of_ten": 9.1, "at the cap that kT/h sets": ["PBE0-D3(BJ)"], "in_ωB97M-V": {"set_by": "the products' parting", "ΔH_kJ_per_mol": 64, "log10_of_the_prefactor_of_exp(−ΔH/RT)_per_s": 19.6}}, "300 °C": {"log10_of_the_rate_per_s": {"ωB97M-V": 13.1, "PBE0-D3(BJ)": 13.1, "r²SCAN-D4": 12.5, "ωB97M(2)": 6.7, "CCSD(T)": 10.0}, "spread_across_methods_in_powers_of_ten": 6.4, "at the cap that kT/h sets": ["ωB97M-V", "PBE0-D3(BJ)"]}, "400 °C": {"log10_of_the_rate_per_s": {"ωB97M-V": 13.1, "PBE0-D3(BJ)": 13.1, "r²SCAN-D4": 13.1, "ωB97M(2)": 8.6, "CCSD(T)": 11.5}, "spread_across_methods_in_powers_of_ten": 4.5, "at the cap that kT/h sets": ["ωB97M-V", "PBE0-D3(BJ)", "r²SCAN-D4"]}}, "species": [{"species": "Fe(CO)4(thf)", "name": "tetracarbonyl(tetrahydrofuran)iron", "formula": "C8H8FeO5", "spin": "singlet", "spins_tried": ["singlet", "triplet"], "starts_relaxed": {"by the learned potential": 29, "by DFT, until clearly higher": 5}, "in_PBE0-D3(BJ)": {"bonds_to_the_centre": [{"ligand": "CO", "count": 3, "distances_Å": {"Fe–C": 1.792}, "bond_order": 0.8, "relaxed_force_constant_N_per_m": 270, "ligand's_intrinsic_charge_e": -0.2}, {"ligand": "CO", "count": 1, "distances_Å": {"Fe–C": 1.749}, "bond_order": 0.96, "relaxed_force_constant_N_per_m": 337, "ligand's_intrinsic_charge_e": -0.1}, {"ligand": "thf", "count": 1, "distances_Å": {"Fe–O": 2.063}, "bond_order": 0.22, "relaxed_force_constant_N_per_m": 115, "ligand's_intrinsic_charge_e": 0.16}], "angles_degrees": {"C–Fe–C": [90, 117, 121, 122], "C–Fe–O": [89, 90, 91, 179]}, "centre's_charge_e": {"intrinsic": 0.57, "Bader": 0.8}, "dipole_moment_D": 5.73, "highest_filled_level_eV": -6.24, "orbital_gap_eV": 4.69, "zero_point_energy_kJ_per_mol": 403.5, "entropy_at_298_K_J_per_mol_K": 522, "strongest_harmonic_infrared_bands_[cm⁻¹,km/mol]": [[655, 217], [929, 90], [2059, 2640], [2084, 636], [2158, 223]], "atoms_Å": "Fe 0.000 0.000 0.000; C 1.776 -0.144 0.192; O 2.909 -0.266 0.281; C -1.006 -1.279 0.753; O -1.641 -2.118 1.201; C 0.085 -0.933 -1.477; O 0.137 -1.537 -2.443; C -0.733 1.358 -0.908; O -1.202 2.223 -1.493; C -1.300 2.739 2.991; C 0.203 2.918 3.172; C 0.741 2.256 1.926; O -0.126 1.131 1.720; C -1.402 1.365 2.353; H -1.857 2.799 3.925; H -1.690 3.502 2.315; H 0.504 3.962 3.249; H 0.553 2.391 4.062; H 1.756 1.874 2.018; H 0.686 2.916 1.054; H -1.547 0.568 3.085; H -2.181 1.295 1.595"}}, {"species": "Fe(CO)4", "name": "tetracarbonyliron", "formula": "C4FeO4", "spin": "triplet", "⟨S²⟩_in_ωB97M-V": 2.028, "spins_tried": ["singlet", "triplet"], "electronic_energies_of_other_low_spins_over_this_one_kJ_per_mol": {"singlet": {"ωB97M-V": 43.4, "PBE0-D3(BJ)": 39.7, "r²SCAN-D4": 29.1, "ωB97M(2)": -34.8}}, "starts_relaxed": {"by the learned potential": 34, "by DFT, until clearly higher": 4}, "in_PBE0-D3(BJ)": {"bonds_to_the_centre": [{"ligand": "CO", "count": 2, "distances_Å": {"Fe–C": 1.818}, "bond_order": 0.77, "relaxed_force_constant_N_per_m": 229, "ligand's_intrinsic_charge_e": -0.17}, {"ligand": "CO", "count": 2, "distances_Å": {"Fe–C": 1.844}, "bond_order": 0.74, "relaxed_force_constant_N_per_m": 212, "ligand's_intrinsic_charge_e": -0.13}], "angles_degrees": {"C–Fe–C": [97, 99, 151]}, "centre's_charge_e": {"intrinsic": 0.59, "Bader": 0.76}, "centre's_intrinsic_spin_population": 1.63, "dipole_moment_D": 1.11, "highest_filled_level_eV": -6.86, "orbital_gap_eV": 3.75, "zero_point_energy_kJ_per_mol": 85.5, "entropy_at_298_K_J_per_mol_K": 413, "strongest_harmonic_infrared_bands_[cm⁻¹,km/mol]": [[439, 44], [526, 64], [559, 83], [2094, 1078], [2106, 2734]], "atoms_Å": "Fe 0.000 0.000 0.000; C 0.174 -1.719 -0.566; O 0.274 -2.796 -0.920; C -1.809 0.006 0.181; O -2.941 0.002 0.293; C 0.143 0.866 -1.621; O 0.186 1.359 -2.643; C 0.480 -0.215 1.768; O 0.734 -0.396 2.859"}}, {"species": "THF", "name": "tetrahydrofuran", "formula": "C4H8O", "smiles": "C1CCOC1", "spin": "singlet"}], "notes_on_the_results": {"doubts": ["ωB97M-V's reaction energy is 41 kJ/mol below CCSD(T)'s 116 (both electronic), so the main value is unsure.", "The reaction energy by ωB97M(2) lies 64 kJ/mol outside the range of ωB97M-V, PBE0-D3(BJ) and r²SCAN-D4. Either side may be wrong, as where one determinant describes a species badly.", "The methods disagree on the spin of Fe(CO)4: the singlet is lower in ωB97M(2). Every value is for the triplet.", "CCSD(T) is unsure for Fe(CO)4, whose T1 diagnostic is 0.046."]}, "run_times": ["search over shapes, conformers and spins, with the learned potential OrbMol-v2, 3 runs (9 to 22 atoms): 16 to 118 s each on 4 vCPUs (AMD EPYC, Intel Xeon).", "PBE0-D3(BJ) relaxations and vibrations, in the DFT code (22 atoms): 1,591 s on 16 vCPUs (AMD EPYC).", "single points in four functionals, with PBE0's charges and bond orders, in the DFT code (22 atoms): 466 s on 16 vCPUs (AMD EPYC).", "PBE0-D3(BJ) relaxations and vibrations, in the DFT code, 2 runs (9 to 13 atoms): 22 to 2,330 s each on 4 vCPUs (AMD EPYC).", "single points in four functionals, with PBE0's charges and bond orders, in the DFT code, 3 runs (9 to 13 atoms): 46 to 347 s each on 4 vCPUs (AMD EPYC).", "CCSD(T) in a triple-zeta basis, and MP2 in a quadruple-zeta one, in the DFT code (22 atoms): 56 s on one H200.", "CCSD(T) in a triple-zeta basis, and MP2 in a quadruple-zeta one, in the DFT code, 2 runs (9 to 13 atoms): 18 to 1,869 s each on 16 vCPUs (AMD EPYC).", "PBE0-D3(BJ) single points of the two unrelaxed fragments, in the DFT code (9 atoms): 13 s on 8 vCPUs (AMD EPYC)."]}